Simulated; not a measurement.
{"formula": "TiO2", "space_group": "I4/mmm", "property": "band gap", "method": {"name": "HSE06, without phonons or spin–orbit coupling, but for the values that name the coupling", "program": "dft", "known_error": "In our tests on 25 oxides of early transition metals to which it gave 2 to 4 eV, HSE06 missed the measured gap, mostly an edge of absorption, by 0.4 eV on average, and was usually too wide."}, "notes": ["Coordinates of k are in the reciprocal axes of the conventional cell."], "values": {"band_gap_eV": 3.11, "gap_type": "indirect", "valence_top_at": "zone-boundary point k = (1, 0, 0)", "conduction_bottom_at": "Γ", "least_direct_gap_eV": 3.85, "least_direct_gap_at": "Γ", "band_gap_with_spin_orbit_eV": 3.11}, "measured": ["Measured on TiO2 (phase not stated): band gap 3.0 eV (bulk).", "Measured on TiO2 (phase not stated): band gap 3.2 eV.", "Measured on TiO2 (anatase, I41/amd): smallest direct gap 3.5 eV.", "Measured on TiO2 (anatase, I41/amd): smallest direct gap 3.98 eV (experiment quoted from earlier work)."], "structure": {"cell": {"a": 8.698, "c": 3.762}, "sites": [["Ti", "8i", 0.2911, 0, 0], ["O", "8h", 0.1601, 0.1601, 0], ["O", "8j", 0.1512, 0.5, 0]], "relaxed_in": "r²SCAN", "starting_structure": "a calculated one from the Alexandria database"}, "ground_state": {"method": "r²SCAN", "program": "dft", "energy_above_hull_meV_per_atom": 44, "band_gap_eV": 2.09, "magnetic_order": "none"}, "notes_on_the_results": {"notes": ["Spin–orbit coupling doesn't change the gap in r²SCAN on this structure, and so is taken not to change HSE06's.", "The remaining notes are on the crystal's structure and ground state.", "The crystal's relaxation began in space group I4/m with 12 atoms in the primitive cell, and ended within 0.03 Å of the higher symmetry of space group I4/mmm.", "The crystal lies 44 meV per atom above another structure of this formula, a measured one (COD 7206075) in space group I4_1/amd.", "Another structure of this formula, a measured one (COD 9001681) in space group P4_2/mnm, lies 30 meV per atom below the crystal."]}, "run_times": {"this_property": ["HSE06 single point with band energies (12 atoms, 81 k-points, bands at 6 k-points): 14 s on 16 vCPUs (Intel Xeon).", "r²SCAN+SOC single point with band energies (12 atoms, 81 k-points, with a search for the band edges over many further k-points): 15 s on 16 vCPUs (Intel Xeon).", "Together these used 7.7 vCPU-minutes.", "Of these, the runs added for a study of the band edges with spin–orbit coupling (methods run: r²SCAN+SOC) used 4.0 vCPU-minutes.", "A calculation may also rest on runs that weren't added for it."]}}